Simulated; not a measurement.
{"formula": "BaAg2Al5", "space_group": "Immm", "property": "orbital make-up of the electronic states", "method": {"name": "r²SCAN, with Löwdin's projections of the states", "program": "our DFT code", "known_error": "In our tests on 61 crystals, our DFT code and VASP agreed within 0.05 eV on a centre and 1 point on a share nine times in ten, but another choice of orbitals often changes a share by 10 to 60% of itself, and typically moves a centre by 0.1 eV, or by 0.3 for an early metal's d and 0.7 for a metal's p."}, "notes": ["Our DFT code projects the states on free atoms' orbitals, made orthogonal by Löwdin's method, and our own script averages over energy, so counts and shares are approximate.", "A shell's centre is the mean energy of the middle 80% of its filled states, over all its element's atoms, and its marks are the means around their 10% and 90% points. Its count includes its share of the bonds, so a formally empty shell has one too.", "Energies are from the Fermi level, and states are counted down to −12 eV, or −17 for Ba 5p and Al 3p. A shell may have gaps between its marks, so its centre is a mean and needn't be a level. Weight in a distant band can pull a mark far out, and the centre too.", "Densities of states are of both spins, and are converged to about 5%, except beside narrow peaks and in dips. Those at the Fermi level are averaged over about 0.1 eV, so beside a steep edge they take in its tail.", "The rest of the states lies in shells that aren't named, such as most elements' outer s, or in no orbital, as between the atoms. Most metals' empty p shells aren't projected on, so their neighbours' counts and shares take in part of that weight.", "The empty d shell of Ba is projected on for the shares, and not for the counts.", "The d shell of Ba is wide enough to take in part of the neighbours' states, so its weight at the Fermi level can be too high.", "These states are calculated without spin–orbit coupling, which would split Ba 5p."], "structure": {"cell": {"a": 4.277, "b": 7.499, "c": 10.325}, "sites": [["Ba", "2a", 0, 0, 0], ["Ag", "4j", 0.5, 0, 0.2566], ["Al", "2d", 0.5, 0, 0.5], ["Al", "8l", 0, 0.1827, 0.3566]], "relaxed_in": "r²SCAN", "starting_structure": "a calculated one from the Alexandria database"}, "values": {"filled_shells": {"Ba 5p": {"electrons_per_atom": 5.9, "centre_eV": -13.54, "lower_mark_eV": -13.7, "upper_mark_eV": -12.3}, "Ag 4d": {"electrons_per_atom": 9.7, "centre_eV": -6.14, "lower_mark_eV": -6.8, "upper_mark_eV": -4.9}, "Al 3p": {"electrons_per_atom": 2.4, "centre_eV": -3.34, "lower_mark_eV": -7.7, "upper_mark_eV": -0.7}}, "states_at_the_fermi_level_per_eV_per_atom": 0.3, "mean_states_per_eV_per_atom_in_ranges_from_the_fermi_level": {"−1.5 to 0 eV": 0.35, "−0.3 to 0 eV": 0.29, "0 to 0.3 eV": 0.3, "0 to 1.5 eV": 0.29}, "shares_at_the_fermi_level_percent": {"Al 3p": 59, "Ba 5d": 15, "Ag 4d": 5, "the rest": 22}, "states_at_the_fermi_level_per_eV_per_atom_of_its_element": {"Ba 5d": 0.35, "Ag 4d": 0.061, "Al 3p": 0.28}}, "ground_state": {"method": "r²SCAN", "program": "our DFT code", "energy_above_hull_meV_per_atom": 20, "magnetic_order": "none"}, "notes_on_the_results": {"notes": ["Within 1.5 eV of the Fermi level the density of states, per eV and atom and averaged over about 0.1 eV, is highest (0.53) at the lower end of that range. Within 1.5 eV of the Fermi level it is lowest (0.20) at +0.70 eV."]}, "run_times": {"this_property": ["Our DFT code, r²SCAN single point with density of states, 2 runs (8 atoms, 10×10×10 k-mesh, 18×18×18 k-mesh for the density of states): 44 s each on 16 vCPUs (AMD EPYC).", "Of these, the runs added for the analysis of the shells (methods run: r²SCAN) used 12 vCPU-minutes.", "Of these, the runs added for the analysis of the Fermi level (methods run: r²SCAN) used 12 vCPU-minutes.", "A calculation may also rest on runs that weren't added for it."]}}